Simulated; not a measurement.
{"formula": "YbAu2", "space_group": "I4/mmm", "property": "Bader charges", "method": {"name": "r²SCAN, with Bader's analysis of the density", "program": "our DFT code", "known_error": "In our tests on over 100 crystals, our DFT code's and VASP's mean charges of an element differed by 0.01 e in the median, and by about 0.3 e at most, in perchlorates, where our DFT code's match a calculation with all the electrons."}, "notes": ["A Bader charge is not an oxidation state: in a salt it's usually smaller, and in an alloy it also counts how the atoms share the space.", "Our own script averages the atoms' charges, and gives any maximum of the density on a bond between two like atoms of a non-metal or metalloid to those atoms.", "Electrons between the atoms, as in an electride, count as an atom's unless the density has a maximum there.", "The values leave out spin–orbit coupling.", "The remaining notes are on the crystal's structure and ground state.", "r²SCAN binds trivalent Yb too weakly, by about 0.6 eV for each Yb atom beyond its usual error, and divalent YbCl₂ by 0.4, in our tests against measurement. It also puts Yb's filled 4f levels too high, which narrows the gap of a compound of divalent Yb or closes it."], "caution": "The crystal's structure or ground state is in some doubt; see the notes after the results.", "structure": {"cell": {"a": 3.718, "c": 9.036}, "sites": [["Yb", "2a", 0, 0, 0], ["Au", "4e", 0, 0, 0.3342]], "relaxed_in": "r²SCAN", "starting_structure": "a measured one from the Crystallography Open Database"}, "values": {"mean_charges_e": {"Yb": 1.53, "Au": -0.77}, "mean_basin_volumes_Å3": {"Yb": 14.7, "Au": 23.9}}, "ground_state": {"method": "r²SCAN", "program": "our DFT code", "energy_above_hull_meV_per_atom": 0, "magnetic_order": "antiferromagnetic"}, "notes_on_the_results": {"notes": ["The remaining notes are on the crystal's structure and ground state.", "Its volume ends 7% larger than in the measured structure from which it began, which is beyond the usual error.", "DFT often gives a metal weak moments that the real one lacks, so this one's may not be real.", "Spin–orbit coupling takes the ground state's density of states at the Fermi level from 1.49 to 1.94 per eV per atom. So large a change may come from a sharp peak, and is then unreliable.", "Spin–orbit coupling takes the ground state's largest spin moment from 0.35 to 0.24 μB."]}, "run_times": {"this_property": ["Our DFT code, r²SCAN single point with Bader charges (6 atoms, 2,048 k-points, spin-polarised): 93 s on 16 vCPUs (AMD EPYC)."]}}